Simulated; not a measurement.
{"formula": "K2Cd(CN)4", "space_group": "Fd-3m", "property": "relaxed structure and ground state", "method": {"name": "HSEsol", "program": "dft", "in_general": "The crystal is relaxed with density functional theory in a plane-wave PAW code, using HSEsol, a hybrid of PBEsol with a quarter of exact exchange at short range, with spin. DFT starts from a learned potential's guess (PET-MAD or PET-OMat) where that lies near the starting structure, and from the starting structure too where the guess goes far. A few collinear magnetic orders are tried wherever a moment survives, and the relaxation keeps the starting symmetry unless such an order lowers it. All this is at 0 K, for perfectly ordered crystals, without zero-point energy, spin–orbit coupling, a Hubbard U or long-range dispersion forces. Here r²SCAN relaxes each crystal first and searches its magnetic orders. HSEsol then relaxes it again on a coarser k-mesh, and its energy is corrected to the usual mesh by the change that r²SCAN shows between the two. In HSE06, where we tested it, that leaves an error of about 2 meV per atom in an insulator, and up to 20 in a metal. Where both functionals give a crystal no moments and a gap of over 0.15 eV, and r²SCAN shows that the coarser mesh displaces its structure, that is corrected in the same way.", "caveats": ["HSEsol keeps HSE06's screening length, which HSE06's authors chose partly by its agreement with 13 solids' measured band gaps, and this crystal may have been among them."]}, "values": {"volume_Å3_per_atom": 23.9, "density_g_per_cm3": 1.86, "formation_energy_eV_per_atom": -0.022, "band_gap_eV": 7.67, "least_direct_gap_eV": 7.76, "magnetic_order": "none"}, "structure": {"origin_choice": 2, "cell": {"a": 12.812}, "sites": [["K", "16c", 0, 0, 0], ["Cd", "8b", 0.375, 0.375, 0.375], ["C", "32e", 0.2763, 0.2763, 0.2763], ["N", "32e", 0.2242, 0.2242, 0.2242]], "relaxed_in": "HSEsol", "starting_structure": "a calculated one from the Materials Project", "before_relaxation": {"space_group": "Fd-3m", "origin_choice": 2, "cell": {"a": 13.063}, "sites": [["K", "16c", 0, 0, 0], ["Cd", "8b", 0.375, 0.375, 0.375], ["C", "32e", 0.2767, 0.2767, 0.2767], ["N", "32e", 0.2249, 0.2249, 0.2249]]}}, "notes_on_the_results": {"notes": ["Relaxed K₂Cd(CN)₄: space group Fd-3m, 22 atoms in the primitive cell, 23.90 Å³ per atom, 1.86 g/cm³", "Neighbours: K has 6 N at 2.91 Å [KN₆ octahedron, angles 76 to 104°]. Cd has 4 C at 2.19 Å [CdC₄ tetrahedron]. C has 1 N at 1.16 Å and 1 Cd at 2.19 Å (N–C–Cd 180°). N has 1 C at 1.16 Å and 3 K at 2.91 Å.", "Formation energy: −0.022 eV per atom, from bcc K (space group Im-3m), hcp Cd (space group P6_3/mmc), graphite (space group P6_3/mmc) and N₂ molecules.", "Magnetism: no moments.", "r²SCAN had relaxed the crystal to 24.21 Å³ per atom.", "Band gap (HSEsol): 7.67 eV, indirect, from X to Γ. The least direct gap is 7.76 eV, at X. On this structure r²SCAN's gap is 6.53 eV, and its least direct gap is 6.60 eV."]}, "run_times": {"this_calculation": ["The learned potential PET-MAD, first guess at the structure, which DFT may not use (22 atoms): 13 s on 4 vCPUs (AMD EPYC).", "r²SCAN single point, 4 runs (22 atoms): from 15 s (4×4×4 k-mesh) to 43 s (16 k-points, spin-polarised) on 4 vCPUs (Intel Xeon), summing to 1.8 min.", "r²SCAN relaxation (22 atoms, 16 k-points, 4 steps): 15 s on 4 vCPUs (Intel Xeon).", "HSEsol relaxation (22 atoms, 2×2×2 k-mesh, 3 steps): 71 s on 16 vCPUs (AMD EPYC).", "r²SCAN single point with band energies (22 atoms, 16 k-points, bands at 22 k-points): 6 s on 16 vCPUs (AMD EPYC).", "r²SCAN single point with band energies, 2 runs (22 atoms, 16 k-points): 28 s (bands at 6 k-points) and 52 s (bands at 18 k-points) on 4 vCPUs (Intel Xeon).", "HSEsol single point (22 atoms, 2×2×2 k-mesh): 28 s on 16 vCPUs (AMD EPYC).", "Together these used 42 vCPU-minutes."]}}